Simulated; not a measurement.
{"formula": "Ta2CSe2", "space_group": "R-3m", "property": "orbital make-up of the electronic states", "method": {"name": "r²SCAN+rVV10, with Löwdin's projections of the states", "program": "our DFT code", "known_error": "In our tests on 61 crystals, our DFT code and VASP agreed within 0.05 eV on a centre and 1 point on a share nine times in ten, but another choice of orbitals often changes a share by 10 to 60% of itself, and typically moves a centre by 0.1 eV, or by 0.3 for an early metal's d and 0.7 for a metal's p."}, "notes": ["Our DFT code projects the states on free atoms' orbitals, made orthogonal by Löwdin's method, and our own script averages over energy, so counts and shares are approximate.", "A shell's centre is the mean energy of the middle 80% of its filled states, over all its element's atoms, and its marks are the means around their 10% and 90% points. Its count includes its share of the bonds, so a formally empty shell has one too.", "Energies are from the Fermi level, and states are counted down to −17 eV. A shell may have gaps between its marks, so its centre is a mean and needn't be a level. Weight in a distant band can pull a mark far out, and the centre too.", "Densities of states are of both spins, and are converged to about 5%, except beside narrow peaks and in dips. Those at the Fermi level are averaged over about 0.1 eV, so beside a steep edge they take in its tail.", "The rest of the states lies in shells that aren't named, such as most elements' outer s, or in no orbital, as between the atoms. Most metals' empty p shells aren't projected on, so their neighbours' counts and shares take in part of that weight.", "These states are calculated without spin–orbit coupling, which would split Se 4p and Ta 5d."], "caution": "The crystal's structure or ground state is in some doubt; see the notes after the results.", "values": {"filled_shells": {"Ta 5d": {"electrons_per_atom": 3.8, "centre_eV": null, "lower_mark_eV": null, "upper_mark_eV": -1.1}, "C 2p": {"electrons_per_atom": 3.4, "centre_eV": -5.08, "lower_mark_eV": -6.9, "upper_mark_eV": -2.6}, "Se 4p": {"electrons_per_atom": 4.3, "centre_eV": -3.52, "lower_mark_eV": -5.8, "upper_mark_eV": -1.5}}, "states_at_the_fermi_level_per_eV_per_atom": 0.18, "mean_states_per_eV_per_atom_in_ranges_from_the_fermi_level": {"−1.5 to 0 eV": 0.31, "−0.3 to 0 eV": 0.14, "0 to 0.3 eV": 0.21, "0 to 1.5 eV": 0.28}, "shares_at_the_fermi_level_percent": {"Ta 5d": 62, "Se 4p": 28, "C 2p": 6, "the rest": 3}, "states_at_the_fermi_level_per_eV_per_atom_of_its_element": {"Ta 5d": 0.28, "C 2p": 0.057, "Se 4p": 0.13}}, "structure": {"cell": {"a": 3.323, "c": 27.278}, "sites": [["Ta", "6c", 0, 0, 0.3754], ["C", "3a", 0, 0, 0], ["Se", "6c", 0, 0, 0.2264]], "relaxed_in": "r²SCAN+rVV10", "starting_structure": "a calculated one from the Alexandria database"}, "ground_state": {"method": "r²SCAN+rVV10", "program": "our DFT code", "energy_above_hull_meV_per_atom": 0, "magnetic_order": "none"}, "notes_on_the_results": {"notes": ["Part of Ta 5d lies far down, among the s bands, which pull its lower mark down to −10.2 eV, and can pull its centre too, which comes out at −4.17 eV, so neither is given as a value.", "Within 1.5 eV of the Fermi level the density of states, per eV and atom and averaged over about 0.1 eV, is highest (0.60) at −1.30 eV. It stays above half of that from −1.48 to −0.58 eV. Within 1.5 eV of the Fermi level it is lowest (0.13) at −0.25 eV.", "The remaining notes are on the crystal's structure and ground state.", "The crystal's relaxation moved far from the starting structure.", "The crystal's relaxation began in space group C2/m with 5 atoms in the primitive cell, and ended within 0.03 Å of the higher symmetry of space group R-3m.", "An estimate puts this formula's other structure higher. It rests on a stored DFT result in VASP's r²SCAN+rVV10, shifted by a fit to the scale of our DFT code's r²SCAN+rVV10. Only the shift depends on a structure that a learned potential relaxed."]}, "run_times": {"this_property": ["Our DFT code, r²SCAN+rVV10 single point with density of states (5 atoms, 576 k-points, 4,232-point k-mesh for the density of states): 15 s on 16 vCPUs (AMD EPYC)."]}}